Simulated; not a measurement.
{"formula": "Nb4N5", "space_group": "I4/m", "property": "dilute substitutional solute", "of": {"solute": "Ta", "on_the_site_of": "Nb"}, "method": {"name": "r²SCAN supercell, relaxed in a fixed cell and corrected for its strain", "program": "dft", "known_error": "In pure non-magnetic metals, plain r²SCAN missed 22 measured heats of solution by 0.13 eV on average and up to 0.5, 32 changes of volume by 0.6 Å³ and up to 3.8, with transition metals' the worst, and 18 bindings with a vacancy by 0.07 eV and up to 0.2, and all three heats at saturation were 0.3 to 0.7 eV too high; no compound was checked."}, "notes": ["One atom of Ta took the place of one of Nb in a supercell of 72 atoms that repeats every 9.7 Å, and the atoms were relaxed in the fixed cell."], "structure": {"cell": {"a": 6.879, "c": 4.28}, "sites": [["Nb", "8h", 0.1051, 0.2837, 0], ["N", "2a", 0, 0, 0], ["N", "8h", 0.1921, 0.5927, 0]], "relaxed_in": "r²SCAN", "starting_structure": "a measured one from the Crystallography Open Database"}, "values": {"replaces": "Nb", "heat_of_solution_from_its_element_eV": -2.9, "chemical_potential_of_the_replaced_atom_for_that_heat_from_its_element_eV": -2.73, "heat_of_solution_at_saturation_eV": 0.35, "change_of_volume_Å3_per_solute_atom": 0.2}, "ground_state": {"method": "r²SCAN", "program": "dft", "energy_above_hull_meV_per_atom": 26, "magnetic_order": "none"}, "notes_on_the_results": {"notes": ["Its heat of solution on Nb is −2.90 eV, counted from bcc Ta (space group Im-3m), so dissolving it gives off heat. By these energies the host lies above a mixture of other phases, and so can't grow in equilibrium. The conditions that those would set stand in for its growth, with a chemical potential, counted from the element at 0 K, of −2.73 eV for Nb. Those conditions are richer in its gas than 1 bar at 1000 K, so that limit isn't kept here. At saturation the heat on Nb is 0.35 eV, with chemical potentials, counted from the elements at 0 K, of −3.26 eV for Ta and −2.73 eV for Nb, in equilibrium with solid Nb₅N₆ from the Materials Project, solid Nb₃N₅ from the Materials Project and solid Ta₃N₅ from the Materials Project. The higher the heat at saturation, the less dissolves there. The other elements' sites weren't calculated, and may be cheaper. The host lies 26 meV per atom above its competing phases of other formulas, and is taken as level with them for the chemical potentials, which is a convention: setting them by the host and some of those phases could move a heat by many times that much.", "Relaxing moves the nearest atoms: 6 N by 0.03 Å inwards on average. The Ta ends 0.03 Å off the site, and as nearest neighbours has 6 N at 2.07 to 2.18 Å. By the cell's stress and the host's bulk modulus, each atom of Ta would hardly change the crystal's volume, by 0.2 Å³. The Ta has next to no moment.", "No site between the atoms was calculated. The cell was relaxed again after the Ta had been pushed 0.3 Å off its place, so that no symmetry could hold it. That gained no more than 0.02 eV. A lower form may still have been missed. Zero-point motion and the entropy of vibrations are left out."]}, "run_times": {"this_property": ["Choice of a supercell: 3 s on 16 vCPUs (AMD EPYC).", "r²SCAN single point (9 atoms, 1,600 k-points): 28 s on 16 vCPUs (Intel Xeon).", "r²SCAN single point, 4 runs: from 27 s (9 atoms, 1,600 k-points) to 2.5 min (72 atoms, 200 k-points) on 16 vCPUs (AMD EPYC), summing to 4.3 min.", "r²SCAN relaxation in a fixed cell, 3 runs (72 atoms, 3×3×3 k-mesh): from 44 s (5 steps) to 98 s (9 steps) on 16 vCPUs (AMD EPYC), summing to 3.2 min.", "Together these used 2.2 vCPU-hours.", "Its runs, timed or not, include those on the perfect crystal, but not any shared ones behind its elements' energies and its competing phases."]}}